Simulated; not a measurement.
{"formula": "NdSeF", "space_group": "P4/nmm", "property": "Bader charges", "method": {"name": "r²SCAN, with Bader's analysis of the density", "program": "our DFT code", "known_error": "In our tests on ten compounds of lanthanides with 4f in the core, our DFT code's charge on the lanthanide was 0.03 to 0.08 e higher than VASP's, and no other element's differed by more."}, "notes": ["A Bader charge is not an oxidation state: in a salt it's usually smaller, and in an alloy it also counts how the atoms share the space.", "Our own script averages the atoms' charges, and gives any maximum of the density on a bond between two like atoms of a non-metal or metalloid to those atoms.", "The remaining notes are on the crystal's structure and ground state.", "Nd is calculated as trivalent, with its 4f electrons held in the core, so their moment and levels are left out. Its PAW file is pslibrary's, regenerated with an added f projector that was set by agreement with VASP.", "The gap in r²SCAN is typically 20 to 30% too narrow, by our tests."], "caution": "The crystal's structure or ground state is in some doubt; see the notes after the results.", "structure": {"origin_choice": 2, "cell": {"a": 4.042, "c": 7.156}, "sites": [["Nd", "2c", 0.25, 0.25, 0.2168], ["Se", "2c", 0.25, 0.25, 0.6474], ["F", "2a", 0.75, 0.25, 0]], "relaxed_in": "r²SCAN", "starting_structure": "a calculated one from the Materials Project"}, "values": {"mean_charges_e": {"Nd": 2.07, "Se": -1.22, "F": -0.85}, "mean_basin_volumes_Å3": {"Nd": 17.4, "Se": 28.8, "F": 12.2}}, "ground_state": {"method": "r²SCAN", "program": "our DFT code", "energy_above_hull_meV_per_atom": 0, "magnetic_order_without_4f_moments": "none"}, "notes_on_the_results": {"notes": ["The remaining notes are on the crystal's structure and ground state.", "Only estimates put some other structures of this formula higher, so one may still be lower. They rest partly on a stored DFT result in VASP's r²SCAN+rVV10, shifted by a fit to the scale of our DFT code's r²SCAN, and partly on a structure that a learned potential relaxed, and DFT didn't."]}, "run_times": {"this_property": ["Our DFT code, r²SCAN single point with Bader charges (6 atoms, 384 k-points): 11 s on 4 vCPUs (AMD EPYC)."]}}